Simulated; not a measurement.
{"formula": "ScMgIn2", "space_group": "Cmcm", "property": "electric field gradients and quadrupole couplings", "method": {"name": "r²SCAN", "program": "dft", "known_error": "In our tests on 74 crystals, 83 quadrupole couplings of various elements lay typically 10% from the measured ones, and within 25% four times in five, though small ones can be far off."}, "notes": ["The gradients are for atoms at rest. Vzz is the tensor's principal value of largest size. A coupling is the size of eQVzz/h, for the isotope's tabulated quadrupole moment Q (Stone, IAEA, INDC(NDS)-0833, 2021).", "Spin–orbit coupling is left out, which can move the gradients at and beside In. In our tests it moved some heavy elements' by next to nothing, and Bi's in Bi₂Se₃ by over half."], "caution": "Some of these results are doubtful; see the notes after them.", "values": {"sites": {"Sc": {"Vzz_1e21_V_per_m2": 1.41, "asymmetry": 0.5, "isotope": "45Sc", "quadrupole_coupling_size_MHz": 7.51, "highest_NQR_line_MHz": 1.57}, "Mg": {"Vzz_1e21_V_per_m2": 0.43, "asymmetry": 0.92, "isotope": "25Mg", "quadrupole_coupling_size_MHz": 2.06, "highest_NQR_line_MHz": 0.552}, "In": {"Vzz_1e21_V_per_m2": -6.14, "asymmetry": 0.58, "Vzz_axis": "towards a neighbouring Sc", "isotope": "115In", "quadrupole_coupling_size_MHz": 115, "highest_NQR_line_MHz": 18.6}}}, "structure": {"cell": {"a": 6.456, "b": 10.592, "c": 5.154}, "sites": [["Sc", "4c", 0, 0.1582, 0.25], ["Mg", "4c", 0, 0.6596, 0.25], ["In", "8g", 0.2436, 0.4082, 0.25]], "relaxed_in": "r²SCAN", "starting_structure": "a calculated one from the Open Quantum Materials Database"}, "ground_state": {"method": "r²SCAN", "program": "dft", "energy_above_hull_meV_per_atom": 59, "magnetic_order": "none"}, "notes_on_the_results": {"notes": ["By Löwdin's projections, In's p orbital along the axis of Vzz holds 0.95 electrons, and the two across it 0.85 each on average. These counts move charge from anions to cations, so they compare only between sites with like neighbours, and to about 0.03 electron. In our tests an imbalance of under 0.2 electron followed the gradient poorly.", "At Sc and Mg, a coarser mesh of k-points may change the gradient by up to a quarter, or by 0.04 × 10²¹ V/m² where it is small.", "Where the asymmetry is near 1, Vzz's sign and axis say little.", "The remaining notes are on the crystal's structure and ground state.", "The crystal lies 59 meV per atom above another structure of this formula, one from Alexandria in space group P4/mmm."]}, "run_times": {"this_property": ["r²SCAN single point with electric field gradients, 2 runs (8 atoms): 7 s (1,100 k-points) and 14 s (2,304 k-points) on 16 vCPUs (AMD EPYC).", "r²SCAN single point (8 atoms, 504 k-points): 43 s on 4 vCPUs (Intel Xeon).", "Together these used 8.5 vCPU-minutes."]}}